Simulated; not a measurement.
{"formula": "Ti4WPd3", "space_group": "P4/mmm", "property": "magnetic ordering temperature, exchange couplings and magnons", "method": {"name": "r²SCAN linear response, with a classical Monte Carlo", "program": "The DFT code and UppASD 6.0.2"}, "notes": ["The spins are turned slightly, with all the electrons free to relax, and the energy is mapped on E = −Σ J e·e over pairs of unit vectors, so a positive J favours parallel spins.", "The Curie–Weiss temperature is much rougher than an ordering temperature, and can have the wrong sign where couplings compete.", "A coupling's neighbours are the number of such pairs that an atom of its first site has, on average.", "An element's sites are numbered as they come in the structure.", "The values leave out spin–orbit coupling.", "The remaining notes are on the crystal's structure and ground state.", "r²SCAN can give a metal moments that are too large, or that the real one lacks, and can choose the wrong order."], "caution": "Some of these results are doubtful; see the notes after them.", "structure": {"cell": {"a": 3.088, "c": 13.266}, "sites": [["Ti", "2g", 0, 0, 0.1174], ["Ti", "2g", 0, 0, 0.3722], ["W", "1c", 0.5, 0.5, 0], ["Pd", "1d", 0.5, 0.5, 0.5], ["Pd", "2h", 0.5, 0.5, 0.2424]], "relaxed_in": "r²SCAN", "starting_structure": "a calculated one from the Alexandria database"}, "values": {"neel_temperature_K": 155, "mean_field_temperature_K": 252, "curie_weiss_temperature_K": 190, "model_keeps_the_order": true, "magnon_bandwidth_meV": 291, "mean_spins_with_what_they_induce_μB": {"Ti2": 0.92}, "chief_couplings": [{"pair": "Ti2–Ti2", "distance_Å": 3.09, "neighbours": 4, "spins": "parallel", "J_meV": 15.6}, {"pair": "Ti2–Ti2", "distance_Å": 3.39, "neighbours": 1, "spins": "opposed", "J_meV": -8.1}, {"pair": "Ti2–Ti2", "distance_Å": 4.59, "neighbours": 4, "spins": "opposed", "J_meV": 1.0}, {"pair": "Ti2–Ti2", "distance_Å": 6.18, "neighbours": 4, "spins": "parallel", "J_meV": -1.2}, {"pair": "Ti2–Ti2", "distance_Å": 6.91, "neighbours": 8, "spins": "parallel", "J_meV": 0.45}, {"pair": "Ti2–Ti2", "distance_Å": 7.69, "neighbours": 8, "spins": "opposed", "J_meV": -0.6}, {"pair": "Ti2–Ti2", "distance_Å": 10.34, "neighbours": 4, "spins": "opposed", "J_meV": 0.22}, {"pair": "Ti2–Ti2", "distance_Å": 10.34, "neighbours": 8, "spins": "opposed", "J_meV": -0.07}]}, "ground_state": {"method": "r²SCAN", "program": "dft", "energy_above_hull_meV_per_atom": 53, "magnetic_order": "antiferromagnetic"}, "notes_on_the_results": {"notes": ["In this calculation it is a metal.", "All of one atom's couplings add up to: Ti2 +65.2 meV. In such a sum each counts as positive where it favours this order. The model fades them out between 12 and 24 Å, and each sum is of the faded ones, though the chief couplings are given whole. In the model, parallel spins lie 8.0 meV per spin above this order, with the structure held.", "In the model this order is stable against every small turn, so no spiral, canting or other order lies lower.", "Moments this small change their size as they turn, which the model leaves out, so the temperatures may be wrong by a factor of two or more.", "The magnons are from linear spin-wave theory without anisotropy, and long waves travel at 17 km/s in the fastest direction and 11 in the slowest. But the long waves depend too much on distant couplings for that to be given as a value. The higher magnons would be broadened by the electrons' spin flips. The model holds these small moments at a fixed size, so its magnons may be far off.", "The response is on a k-mesh of 784 points, with a smearing of 0.1 eV.", "A metal's distant couplings converge slowly. In our test on 142 metals of up to 16 atoms, by the force theorem, a k-mesh 1.5 times as fine, with the couplings faded out by 36 Å, changed the mean-field temperature by a median 1%. It changed those stiffnesses and magnon speeds that we would give as values by a median 3%, and one in ten by over 14%, and it reversed the order's stability against small turns in 9 of the metals."]}, "run_times": {"this_property": ["r²SCAN single point (8 atoms, 128 k-points, spin-polarised, light settings): 14 s on 4 vCPUs (AMD EPYC).", "r²SCAN single point with exchange couplings (8 atoms, 784 k-points, spin-polarised): 22 min on 8 vCPUs (Intel Xeon).", "UppASD, classical Heisenberg Monte Carlo temperature scan with the model's ground state and spin waves (2 spins and 914 couplings per cell, supercells of some thousands of spins): 16 min on 2 vCPUs (AMD EPYC).", "Together these used 3.5 vCPU-hours."]}}